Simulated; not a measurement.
{"formula": "Ba5ZnGa2", "space_group": "I4/mcm", "property": "magnetic ground state among collinear orders", "method": {"name": "r²SCAN", "program": "dft", "known_error": "On metals with no moment on V to Ni or in an f shell in our tests, it told rightly whether a magnet has a net moment or is an antiferromagnet in 4 of 7, gave moments to 7 of 18 that have no magnetic order, and made weak magnets' moments several times too large. Its competing phases and elements may have used any of our builds. Put on one zero, their energies agreed within 0.13 meV per atom in nine of ten, but about one magnetic run in fifty ended in another state."}, "notes": ["The moments are spins alone, and a site's is that within a sphere whose radius is about 0.4 of its atom's shortest bond.", "A label such as Ba1 counts that element's sites, in the structure's order.", "The polarisation is averaged over about 0.1 eV.", "r²SCAN can give a metal moments that are too large, or that the real one lacks, and can choose the wrong order."], "caution": "Some of these results are doubtful; see the notes after them.", "values": {"magnetic_order": "ferromagnetic", "kind_of_order_is_decided_in_this_method": true, "net_moment_μB_per_formula_unit": 0.16, "magnetisation_T": 0.006, "site_moments_μB": {"Ba1": 0.04, "Zn": -0.34}, "spin_polarisation_at_fermi_level_percent": 33, "list_of_orders": [{"order": "parallel spins", "energy_meV_per_magnetic_atom": 0}, {"order": "spins opposed in none of the Zn–Zn pairs at 6.14 Å and half at 8.79 Å", "energy_meV_per_magnetic_atom": 21}, {"order": "spins opposed in none of the Zn–Zn pairs at 6.14 Å and all at 8.79 Å", "energy_meV_per_magnetic_atom": 48}, {"order": "spins opposed in half of the Zn–Zn pairs at 6.14 Å and half at 8.79 Å", "energy_meV_per_magnetic_atom": 48}, {"order": "spins opposed in all of the Zn–Zn pairs at 6.14 Å and all at 8.79 Å", "energy_meV_per_magnetic_atom": 69}]}, "structure": {"cell": {"a": 8.679, "c": 17.578}, "sites": [["Ba", "4c", 0, 0, 0], ["Ba", "16l", 0.1798, 0.6798, 0.1431], ["Zn", "4a", 0, 0, 0.25], ["Ga", "8h", 0.3992, 0.8992, 0]], "relaxed_in": "r²SCAN", "starting_structure": "a calculated one from the Alexandria database"}, "ground_state": {"method": "r²SCAN", "program": "dft", "energy_above_hull_meV_per_atom": 31}, "notes_on_the_results": {"notes": ["By their coarse meshes of k-points, the list's energies can be several meV off.", "The opposed moments on Zn are too small to count in the order's name, and over 0.5 μB they would make it ferrimagnetic.", "This is the lowest state found from nine collinear starts. The list's distances and energies, per Zn, are from rougher runs with fewer k-points, on the structure relaxed from parallel spins. With the two compared states relaxed and with the full k-points, the best other state of short period (spins opposed in none of the pairs at 6.14 Å and all at 8.79 Å) lies 38 meV per Zn higher. An order that turns over less often, as with two layers up and two down, or unevenly, as with one spin in four, lies closer to parallel spins, at +21 meV per Zn with the full k-points, but isn't counted as the best other state. The list leaves out further states, from +91 up."]}}